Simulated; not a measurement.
{"formula": "Pt4SeS3", "space_group": "P-4m2", "property": "dielectric response", "method": {"name": "r²SCAN perturbation theory, at 0 K", "program": "dft", "known_error": "In our tests against measurements, in r²SCAN, electronic permittivities over 5, in transition metals' compounds, were typically 16% too high (12 crystals), and static ones under 20 in those compounds were 13% off (10, mostly measured at room temperature)."}, "notes": ["In our tests on crystals that have gaps under 1.5 eV and no Pb or Bi, the electronic permittivity was up to 40% off.", "The indices and the reflectance, at normal incidence, hold well below the gap and above the vibrations, and the polarisability is by Clausius and Mossotti's relation. A single permittivity is a mean over directions, and the single index and the reflectance follow from the mean electronic permittivity. The principal indices are listed lowest first, and the birefringence is their spread.", "Tensors have x along a and y in the plane of a and b, and a Born tensor is that of the atom at its site's listed position, with a row for each direction of the field. An element's sites are numbered in the structure's order.", "The listed frequencies are harmonic, at Γ and transverse, with each degenerate set given once. Stability away from Γ wasn't calculated.", "The static permittivity is for a cell that keeps its shape, so it leaves out any part from a piezoelectric strain.", "The values leave out spin–orbit coupling."], "caution": "Some of these results are doubtful; see the notes after them.", "values": {"static_permittivity": 14.3, "electronic_permittivity": 13.2, "ionic_permittivity": 1.12, "refractive_index": 3.63, "principal_refractive_indices": [3.353, 3.353, 4.133], "birefringence": 0.78, "reflectance_below_the_gap": 0.323, "electronic_polarisability_Å3_per_formula_unit": 29.7, "static_permittivity_tensor": [[12.9, 0, 0], [0, 12.9, 0], [0, 0, 17.2]], "electronic_permittivity_tensor": [[11.2, 0, 0], [0, 11.2, 0], [0, 0, 17.1]], "born_charges_e": [{"site": "Pt1", "mean": -0.63, "tensor": [[-1.96, 0, 0], [0, 0.54, 0], [0, 0, -0.47]]}, {"site": "Pt2", "mean": -0.65, "tensor": [[-1.98, 0, 0], [0, 0.84, 0], [0, 0, -0.82]]}, {"site": "Se", "mean": 0.76, "tensor": [[0.95, 0, 0], [0, 0.95, 0], [0, 0, 0.39]]}, {"site": "S1", "mean": 0.63, "tensor": [[0.55, 0, 0], [0, 0.55, 0], [0, 0, 0.81]]}, {"site": "S2", "mean": 0.58, "tensor": [[0.49, 0, 0], [0, 0.57, 0], [0, 0, 0.69]]}], "infrared_active_frequencies_cm-1": [31, 90, 104, 125, 237, 286, 326, 348, 386, 407, 460], "permittivity_that_each_adds": [0.04, 0.02, 0.97, 0.0, 0.01, 0.01, 0.0, 0.0, 0.04, 0.04, 0.0], "other_optical_frequencies_cm-1": [127, 162, 431], "highest_polar_longitudinal_frequency_cm-1": 460}, "structure": {"cell": {"a": 3.536, "c": 12.395}, "sites": [["Pt", "2g", 0, 0.5, 0.1331], ["Pt", "2g", 0, 0.5, 0.6221], ["Se", "1a", 0, 0, 0], ["S", "1d", 0, 0, 0.5], ["S", "2e", 0, 0, 0.2556]], "relaxed_in": "r²SCAN", "starting_structure": "a calculated one from the Materials Project"}, "ground_state": {"method": "r²SCAN", "program": "dft", "energy_above_hull_meV_per_atom": 14, "magnetic_order": "none"}, "notes_on_the_results": {"notes": ["The k-mesh may be coarse for the vibrations. It wasn't refined further, since a small error in their forces would change the static permittivity by under 4%.", "The least direct gap is only 0.62 eV in r²SCAN, whose gaps are usually too narrow, so the electronic permittivity and the figures that grow with it may be too large. In our tests r²SCAN's ε∞ was 7% above measurement in GaAs, but 29% in Cu₂O, whose band edge has d states.", "Of the 1.12 that the ions add to the mean permittivity, 0.97 comes from the vibration at 104 cm⁻¹ (kinetic energy 97% Pt). The polar vibrations' mean frequency, weighted by what each adds and taken over inverse squares, is 109 cm⁻¹. That leaves out those under 90 cm⁻¹, which together add only 0.04.", "The lowest optical vibration's kinetic energy is 73% Pt, 15% S and 12% Se, and the highest one's 98% S.", "The remaining notes are on the crystal's structure and ground state.", "At its size, the gap in r²SCAN is typically 20 to 40% too narrow, by our tests, and can be under half the real one."]}, "run_times": {"this_property": ["r²SCAN DFPT Γ-point phonons, permittivity and Born charges with their ground state (8 atoms, 256 k-points, 1,280-point k-mesh for the density and further k-points of its own for the field's response): 2.9 min on 4 vCPUs (AMD EPYC 9R45)."]}}